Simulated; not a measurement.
{"material": "amorphous SiO₂/largely crystalline HfO₂ with an oxide layer of 75% Nb and 25% La", "family": "dipole layers between amorphous silica and largely crystalline hafnia", "design": {"dopant": "Nb", "codopant": "La", "share": 25}, "added_cations_1e14_per_cm2": {"La": 1.81, "Nb": 5.44}, "method": "Learned potentials made this structure. NEP89 quenched the two films, and PET-MAD relaxed them, and then, with every mass set to 25 u, melted the middle of the stack at 5000 K, held it at 3200 K for 4.5 ps, cooled it to 1400 K in 9 ps and then to 100 K, and relaxed it. r²SCAN at 500 eV (PAW, Γ point, dipole correction) then relaxed it for up to 12 steps, towards 0.12 eV/Å. Atoms tagged 0 stayed where the potentials put them, and those tagged 2 moved as one body. The undoped stacks' and crystalline oxides' values were calculated beforehand in the DFT code, with the same PAW files. A threshold shift is the vacuum step of a blank, which is the same stack with a layer of HfO₂, less this stack's.", "check_against_measurements": "This method missed its check: for six elements, differences between mean shifts were 0.32 V off, where 0.25 was allowed and predicting no change gives 0.44. That supports a large change's direction, and not its size. The other quantities are unchecked. No measured shift was compared for Nb.", "limits": "There is no silicon channel, gate metal or fixed charge, and the layer was put at the interface by hand. The potentials have no explicit long-range electrostatics. PET-MAD's energies favour large dipoles more than r²SCAN's do, so it probably exaggerates differences between layers. The slab's free faces can set its gap. The melt's height is fixed by an assumed volume for each oxide, which the added thickness mostly repeats.", "note": "This is one small glass. Its step scatters from glass to glass by 0.6 to 1.2 V, depending on the layer, so only the mean of many is a prediction. A state's shares are as the DFT code divides it among the atoms, and another division would give other shares.", "zero_of_the_shifts": "The blank only adds HfO₂ to HfO₂, which should shift nothing, yet its vacuum step lies 0.26 ± 0.05 V from that of the stack with no layer, for an unknown cause. So the zero of these shifts is unsure by about that much, and those from the blank were mostly more negative than the measured ones. This layer's mean shift is negative from the blank and positive from the stack with no layer, so the calculation doesn't show which way it moves a threshold.", "threshold_shift_of_all_cells_V": {"mean": -0.256, "standard_error": 0.071, "cells": 127, "mean_from_the_stack_with_no_layer": 0.009}, "r2SCAN": {"vacuum_step_hafnia_less_silica_eV": -1.837, "slab_gap_eV": 3.522, "highest_filled_state_shares": {"O": 0.95, "Si": 0.02, "Hf": 0.0, "Nb": 0.01, "La": 0.02}, "lowest_empty_state_shares": {"O": 0.29, "Si": 0.01, "Hf": 0.02, "Nb": 0.68, "La": 0.0}, "threshold_shift_V": 0.441, "largest_force_left_eV_per_angstrom": 0.367, "dopants": {"La": {"effective_coordination_number": 5.43, "oxygen_bond_angstrom": 2.419, "share_of_its_oxygens_on_Si": 0.33, "share_of_its_oxygens_on_Hf": 0.33}, "Nb": {"effective_coordination_number": 4.09, "oxygen_bond_angstrom": 1.889, "share_of_its_oxygens_on_Si": 0.26, "share_of_its_oxygens_on_Hf": 0.39}}, "Si_O_Si_bridges": 44, "oxygens_on_one_Si": 8, "O_O_bonds": 0}, "structure_from_the_learned_potentials": {"cell_angstrom": [10.5, 10.5, 30.0], "elements": "O O Si O Si O O O O O Si Si O O O O O O O Si O O Si O O O O O Si O O O O Si O Si O Si O O Si O O O Si O O O Si O Si Si Si Si Si O O O O O O O O O Si Si Si Si O Si O Si O O O Hf O O O O O O O Hf Hf O O O O O Hf Hf O O O O O O Hf Hf O O Hf O Hf O O Hf Hf O Hf Hf O O Hf O Hf O O Hf O O O O O O Hf O Hf O O Hf O O O Hf O Hf Hf O O Hf Hf O O O Nb O O O O Nb O O O La Nb Nb O O La O Nb O O O O Nb O O", "tags": "11101100100001111100010011001010101110101001101101000000001100000111111121221212111222211121221111211111122112211222122221212222112211121122211211111111111111111111111111", "positions_angstrom": [[1.917, 3.691, 12.079], [10.138, 4.187, 9.379], [1.295, 0.656, 9.419], [2.556, 7.418, 8.84], [1.907, 2.084, 12.032], [5.241, 4.456, 14.471], [2.048, 0.667, 8.012], [3.734, 3.728, 6.079], [1.36, 9.614, 9.969], [0.396, 8.59, 7.795], [4.088, 7.032, 8.489], [5.14, 9.681, 6.96], [4.251, 5.845, 7.402], [3.143, 1.593, 12.993], [5.113, 0.284, 11.917], [7.552, 3.936, 13.385], [0.197, 7.191, 9.905], [1.152, 6.202, 12.078], [7.866, 5.01, 7.69], [4.957, 4.532, 6.763], [5.914, 10.472, 8.162], [8.151, 0.068, 9.533], [1.022, 4.642, 8.653], [4.654, 8.32, 7.699], [10.207, 3.046, 14.636], [6.449, 9.014, 10.421], [7.579, 8.41, 7.991], [7.849, 2.363, 8.429], [10.201, 1.557, 13.954], [9.134, 9.117, 5.918], [0.415, 1.611, 12.499], [1.551, 3.405, 7.741], [7.418, 4.376, 10.007], [1.189, 8.236, 9.143], [5.516, 1.383, 14.365], [10.267, 6.705, 11.392], [4.93, 8.029, 12.136], [7.139, 3.821, 8.509], [3.61, 5.697, 11.862], [9.204, 5.132, 5.547], [2.181, 5.138, 11.445], [6.347, 9.361, 5.885], [3.873, 10.435, 6.287], [2.087, 4.992, 9.814], [5.897, 9.352, 11.938], [7.524, 7.031, 5.804], [6.079, 5.645, 12.153], [10.33, 1.234, 9.095], [2.306, 0.413, 6.429], [2.076, 1.556, 10.514], [7.704, 5.474, 6.141], [7.001, 9.549, 8.985], [0.225, 5.644, 5.935], [2.143, 3.384, 6.199], [7.676, 8.526, 6.365], [5.615, 3.677, 7.98], [6.231, 4.824, 5.735], [2.024, 1.841, 5.696], [4.919, 6.658, 9.831], [8.875, 2.5, 10.83], [0.423, 7.21, 5.478], [0.58, 5.734, 7.528], [1.295, 9.807, 5.763], [1.266, 4.502, 5.37], [0.193, 8.676, 6.203], [4.91, 6.551, 11.462], [8.955, 4.118, 10.501], [8.796, 1.535, 9.488], [9.322, 5.336, 11.499], [5.958, 4.268, 13.054], [5.325, 2.971, 12.265], [4.8, 1.549, 12.894], [9.136, 6.848, 22.795], [2.158, 5.75, 19.001], [7.387, 9.601, 24.569], [5.639, 8.312, 24.189], [3.949, 0.193, 20.978], [2.141, 4.328, 22.606], [5.813, 7.812, 18.912], [3.89, 1.918, 24.628], [9.186, 2.614, 18.912], [5.135, 10.317, 18.735], [7.403, 2.844, 20.621], [9.143, 3.069, 24.193], [0.388, 0.484, 23.095], [5.644, 4.32, 22.609], [0.392, 1.918, 24.622], [3.721, 8.136, 20.303], [8.963, 7.824, 18.965], [7.375, 5.37, 21.061], [9.137, 8.313, 24.188], [9.153, 9.249, 20.43], [3.884, 9.602, 24.563], [7.388, 7.16, 24.616], [5.597, 2.466, 18.88], [0.769, 7.87, 17.596], [3.964, 5.449, 20.843], [7.366, 8.156, 20.914], [7.388, 5.729, 23.089], [7.535, 1.455, 18.998], [7.194, 0.173, 20.634], [2.387, 3.12, 15.881], [5.604, 9.231, 20.471], [0.444, 2.932, 20.74], [2.12, 9.315, 20.567], [3.886, 7.162, 24.615], [3.888, 4.357, 24.561], [2.153, 4.188, 20.465], [0.378, 1.461, 19.322], [0.384, 9.603, 24.56], [3.887, 5.731, 23.089], [7.391, 6.666, 19.51], [5.871, 5.282, 19.007], [7.392, 1.916, 24.63], [3.889, 0.484, 23.101], [0.39, 4.359, 24.557], [4.168, 6.481, 18.961], [5.642, 9.571, 22.611], [2.139, 6.85, 22.791], [5.643, 3.066, 24.196], [2.141, 1.598, 22.807], [3.587, 7.905, 17.423], [5.638, 6.844, 22.799], [0.359, 0.174, 20.98], [2.136, 9.574, 22.605], [9.141, 4.323, 22.606], [2.141, 3.07, 24.191], [5.642, 1.595, 22.814], [3.797, 1.49, 19.321], [6.893, 9.441, 13.227], [9.139, 1.599, 22.809], [7.39, 0.481, 23.102], [0.354, 5.446, 20.866], [7.58, 3.742, 16.339], [2.147, 6.173, 15.642], [2.137, 8.314, 24.185], [0.51, 8.148, 20.373], [5.673, 3.938, 20.511], [0.388, 5.733, 23.084], [7.393, 4.357, 24.564], [9.132, 9.574, 22.609], [9.137, 3.976, 20.508], [0.108, 6.503, 19.01], [0.389, 7.163, 24.611], [8.922, 5.336, 19.053], [3.75, 1.154, 17.078], [2.106, 4.76, 16.874], [2.178, 2.815, 18.868], [3.921, 4.954, 17.446], [9.081, 5.82, 15.085], [0.561, 1.352, 17.254], [4.298, 9.627, 17.108], [2.565, 9.77, 16.004], [9.54, 7.887, 12.13], [9.198, 0.139, 19.002], [5.312, 3.187, 16.321], [1.59, 8.003, 16.01], [8.63, 4.104, 14.922], [0.848, 0.687, 14.719], [2.148, 0.139, 19.066], [8.503, 7.784, 14.025], [0.295, 8.276, 14.855], [7.17, 0.218, 15.173], [0.396, 5.0, 17.465], [7.078, 1.135, 16.828], [8.679, 1.043, 14.161], [3.865, 2.933, 20.762], [1.918, 1.253, 16.145], [5.508, 9.51, 15.824], [8.128, 9.336, 15.718]]}, "structure_after_r2SCAN": {"cell_angstrom": [10.5, 10.5, 30.0], "elements": "O O Si O Si O O O O O Si Si O O O O O O O Si O O Si O O O O O Si O O O O Si O Si O Si O O Si O O O Si O O O Si O Si Si Si Si Si O O O O O O O O O Si Si Si Si O Si O Si O O O Hf O O O O O O O Hf Hf O O O O O Hf Hf O O O O O O Hf Hf O O Hf O Hf O O Hf Hf O Hf Hf O O Hf O Hf O O Hf O O O O O O Hf O Hf O O Hf O O O Hf O Hf Hf O O Hf Hf O O O Nb O O O O Nb O O O La Nb Nb O O La O Nb O O O O Nb O O", "tags": "11101100100001111100010011001010101110101001101101000000001100000111111121221212111222211121221111211111122112211222122221212222112211121122211211111111111111111111111111", "positions_angstrom": [[1.721, 3.682, 12.089], [10.135, 4.184, 9.374], [1.25, 0.646, 9.388], [2.556, 7.418, 8.84], [1.807, 2.079, 11.968], [5.092, 4.047, 14.416], [2.048, 0.667, 8.012], [3.734, 3.728, 6.079], [1.364, 9.618, 9.967], [0.396, 8.59, 7.795], [4.088, 7.032, 8.489], [5.14, 9.681, 6.96], [4.251, 5.845, 7.402], [3.121, 1.583, 12.803], [4.982, 0.111, 11.697], [7.57, 3.879, 13.56], [0.179, 7.218, 9.92], [1.154, 6.253, 12.068], [7.866, 5.01, 7.69], [4.957, 4.532, 6.763], [5.914, 10.472, 8.162], [8.063, 0.082, 9.653], [1.022, 4.642, 8.653], [4.654, 8.32, 7.699], [10.05, 2.661, 14.666], [6.373, 8.852, 10.311], [7.579, 8.41, 7.991], [7.849, 2.363, 8.429], [10.041, 1.268, 13.815], [9.134, 9.117, 5.918], [0.348, 1.542, 12.43], [1.551, 3.405, 7.741], [7.428, 4.377, 10.009], [1.189, 8.236, 9.143], [5.379, 0.984, 14.155], [10.239, 6.728, 11.4], [4.799, 7.86, 12.049], [7.139, 3.821, 8.509], [3.586, 5.495, 11.884], [9.204, 5.132, 5.547], [2.103, 5.1, 11.458], [6.347, 9.361, 5.885], [3.873, 10.435, 6.287], [2.062, 4.996, 9.826], [5.737, 9.176, 11.769], [7.524, 7.031, 5.804], [6.046, 5.502, 12.248], [10.261, 1.15, 9.041], [2.306, 0.413, 6.429], [1.981, 1.632, 10.429], [7.704, 5.474, 6.141], [7.001, 9.549, 8.985], [0.225, 5.644, 5.935], [2.143, 3.384, 6.199], [7.676, 8.526, 6.365], [5.615, 3.677, 7.98], [6.231, 4.824, 5.735], [2.024, 1.841, 5.696], [4.879, 6.514, 9.823], [8.881, 2.495, 10.831], [0.423, 7.21, 5.478], [0.58, 5.734, 7.528], [1.295, 9.807, 5.763], [1.266, 4.502, 5.37], [0.193, 8.676, 6.203], [4.865, 6.35, 11.449], [8.967, 4.111, 10.503], [8.763, 1.522, 9.504], [9.332, 5.318, 11.521], [5.988, 4.03, 13.097], [5.477, 2.753, 12.172], [4.748, 1.378, 12.7], [8.536, 5.753, 22.365], [1.53, 4.619, 18.508], [6.786, 8.506, 24.139], [5.039, 7.217, 23.759], [3.353, -0.888, 20.548], [1.54, 3.233, 22.175], [5.24, 6.783, 18.49], [3.29, 0.823, 24.198], [8.598, 1.571, 18.533], [4.746, 9.339, 18.363], [6.813, 1.816, 20.24], [8.542, 1.975, 23.763], [-0.212, -0.611, 22.664], [5.044, 3.225, 22.178], [-0.208, 0.823, 24.192], [3.104, 7.097, 19.797], [8.391, 6.796, 18.526], [6.746, 4.33, 20.616], [8.537, 7.218, 23.757], [8.565, 8.186, 20.017], [3.283, 8.508, 24.133], [6.787, 6.066, 24.186], [5.012, 1.486, 18.528], [0.413, 6.855, 17.28], [3.372, 4.405, 20.375], [6.788, 7.078, 20.48], [6.788, 4.634, 22.659], [6.933, 0.423, 18.658], [6.628, -0.898, 20.32], [2.023, 2.065, 15.611], [5.035, 8.168, 20.056], [-0.119, 1.871, 20.302], [1.524, 8.278, 20.113], [3.285, 6.068, 24.185], [3.288, 3.263, 24.131], [1.566, 3.116, 20.022], [-0.235, 0.398, 18.884], [-0.216, 8.509, 24.13], [3.286, 4.636, 22.659], [6.818, 5.622, 19.054], [5.274, 4.243, 18.516], [6.792, 0.821, 24.2], [3.289, -0.611, 22.671], [-0.21, 3.264, 24.126], [3.579, 5.477, 18.459], [5.042, 8.476, 22.18], [1.539, 5.756, 22.361], [5.042, 1.972, 23.766], [1.541, 0.504, 22.377], [3.216, 6.903, 16.858], [5.038, 5.75, 22.369], [-0.218, -0.895, 20.546], [1.536, 8.479, 22.175], [8.54, 3.228, 22.176], [1.541, 1.975, 23.761], [5.041, 0.5, 22.384], [3.251, 0.448, 18.924], [6.75, 9.194, 13.037], [8.539, 0.504, 22.379], [6.79, -0.613, 22.672], [-0.216, 4.39, 20.437], [7.241, 3.146, 16.316], [1.558, 5.134, 15.229], [1.537, 7.22, 23.754], [-0.076, 7.088, 19.968], [5.071, 2.927, 20.082], [-0.213, 4.638, 22.653], [6.793, 3.262, 24.134], [8.532, 8.479, 22.178], [8.564, 2.923, 20.089], [-0.467, 5.487, 18.577], [-0.212, 6.068, 24.181], [8.364, 4.304, 18.67], [3.356, 0.133, 16.755], [1.492, 3.706, 16.424], [1.623, 1.761, 18.413], [3.29, 4.028, 16.97], [8.533, 5.582, 15.511], [-0.058, 0.311, 16.845], [3.982, 8.671, 16.657], [2.175, 8.816, 15.613], [9.372, 7.818, 12.124], [8.581, -0.905, 18.619], [4.982, 2.501, 16.104], [1.217, 7.02, 15.672], [8.521, 3.801, 15.271], [0.556, 0.082, 14.348], [1.582, -0.886, 18.606], [8.069, 7.075, 13.741], [-0.082, 7.376, 14.572], [7.07, -0.281, 14.819], [-0.309, 4.008, 16.942], [6.673, 0.434, 16.55], [8.505, 0.732, 13.961], [3.262, 1.88, 20.368], [1.476, 0.217, 15.936], [5.249, 8.734, 15.45], [7.989, 8.806, 15.339]]}, "run_times": ["melt and quench of 2 cells with the learned potential PET-MAD, 64 runs (170 atoms): 2,543 to 5,488 s each on 4 vCPUs (AMD EPYC, Intel Xeon).", "r²SCAN relaxation, 128 runs (170 atoms): 110 to 845 s each on 16 vCPUs (AMD EPYC, Intel Xeon).", "HSE06 single point, 4 runs (170 atoms): 463 to 545 s each on 16 vCPUs (AMD EPYC)."]}